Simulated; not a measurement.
{"material": "Fm-3m TaN(100) on P6/mmm YSi₂(10-10)", "family": "joints between two conductors", "design": {"substrate": "YSi2 P6/mmm", "film": "TaN Fm-3m", "fit": 1}, "method": "One abrupt interface between two stoichiometric slabs in vacuum, at 0 K, with the film strained to the substrate. Indices are on the axes of each space group's standard setting. Each crystal was relaxed beforehand in r²SCAN+rVV10 in VASP. The learned potential PET-MAD ranked its faces and endings, and with D3 chose the arrangement, and but for magnetic metals and some other magnets set the film's thinning and inner displacements and each slab's far face, which DFT holds as they are. r²SCAN+rVV10 in our DFT code (PAW, 480 eV, dipole correction) relaxed up to 6 Å on each side of the interface, and the same atoms of each slab alone, for up to three pairs of endings. The values are those of the pair with the highest work of separation less the cost of its two cuts, which is the potential's less what the bare slabs gain in DFT.", "check_against_measurements": {"summary": "The works were compared with published values for 30 pairs. The 6 pairs of solid elements, whose values rest on estimated surface energies, were 0.27 J/m² off (root mean square), but the 24 of a metal on a carbide, nitride or boride, mostly measured as liquid drops and then raised by 28% (the median by which the solid metals' calculated surface energies exceed their liquids' measured surface tensions), were 1.3 J/m² too high on average, and their differences hardly beat predicting none (1.15 against 1.26 J/m²). The work functions of 41 faces, nearly all of elements, were 0.31 eV off, and 0.11 eV too low on average. Works between other compounds, and the distance, are unchecked. About a fifth of the library was added after this comparison: most of its magnets, ordered alloys and semimetals, every crystal of over 24 atoms, and those with Pr, Nd or a noble gas.", "properties": {"work of separation": {"bar": "missed, with an error in a change of 1.18 J/m², against a bar of 0.45 and 1.44 for predicting no change", "least_change_taken_as_resolved": "1.45 J/m²"}, "contact potential": {"bar": "missed, with an error in a change of 0.41 eV, against a bar of 0.30 and 0.82 for predicting no change", "least_change_taken_as_resolved": "0.45 eV"}}}, "warnings": ["Nothing tests how far the two crystals would react in time, or whether this interface could be grown. Other faces, endings or oxygen contents can give very different values."], "substrate": {"formula": "YSi2", "space_group": "P6/mmm", "lattice_lengths_A": [4.067, 4.067, 3.975], "face": "(10-10)", "cells_in_the_ending": 1, "outer_planes_before_relaxing": "Si, Y at 1.2 Å, Si at 2.3 Å", "on_the_relaxed_bare_face": "each element's outermost atom lies at a depth of 0.0 Å for Si and 1.1 Å for Y", "bare_work_function_eV": 4.57}, "film": {"formula": "TaN", "space_group": "Fm-3m", "lattice_lengths_A": [4.389, 4.389, 4.389], "face": "(100)", "cells_in_the_ending": 1, "outer_planes_before_relaxing": "TaN, TaN at 2.2 Å", "on_the_relaxed_bare_face": "each element's outermost atom lies at a depth of 0.0 Å for N and 0.4 Å for Ta", "note": "The lattice lengths are the unstrained crystal's, and the bare levels the strained film's.", "bare_work_function_eV": 2.93}, "fit": "8 cells of TaN(100) on 5 of YSi₂(10-10), with [010] along [1-21-6], in 80.8 Å² and 156 atoms; the film is strained by +3.6% and +1.3% in the plane and −0.7% along its normal", "values": {"work_of_separation_J_per_m2": 1.95, "shortest_distance_across_A": 1.86, "contact_potential_eV": -1.64}, "standard_errors": {}, "definitions": {"work_of_separation_J_per_m2": "The energy to part the interface into two relaxed slabs, with the film still strained.", "shortest_distance_across_A": "The shortest distance between an atom of the substrate and one of the film.", "contact_potential_eV": "The film's work function less the substrate's, on the bare faces that join."}, "search": ["the learned potential PET-MAD, with D3's dispersion, relaxed 32 placings, and has a work of separation of 1.80 J/m² for this one", "YSi₂ ends, before relaxing and in one cell of its face, in Si, Y at 1.2 Å, Si at 2.3 Å", "TaN ends, before relaxing and in one cell of its face, in TaN, TaN at 2.2 Å"], "other_endings": [], "bonding": "shortest distance across 1.86 Å (N–Si, the film's atom first); contacts within 1.17 times their covalent radii and 0.7 Å of both atoms' shortest: N–Si 1.2 per nm² at 1.86 Å, N–Y 1.2 per nm² at 2.44 Å, Ta–Si 9.9 per nm² at 2.57–2.79 Å", "structure": {"cell_A": [[-7.951, 4.067, 0.0], [-3.975, -8.133, 0.0], [0.0, 0.0, 40.32]], "symbols": "Si Y Si Si Y Si Si Y Si Si Y Si Si Y Si Si Y Si Si Y Si Si Y Si Si Y Si Si Y Si Si Y Si Si Y Si Si Y Si Si Y Si Si Y Si Si Y Si Si Y Si Si Y Si Si Y Si Si Y Si Ta N Ta N Ta N Ta N Ta N Ta N Ta N Ta N Ta N Ta N Ta N Ta N Ta N Ta N Ta N Ta N Ta N Ta N Ta N Ta N Ta N Ta N Ta N Ta N Ta N Ta N Ta N Ta N Ta N Ta N Ta N Ta N Ta N Ta N Ta N Ta N Ta N Ta N Ta N Ta N Ta N Ta N Ta N Ta N Ta N Ta N Ta N Ta N", "substrate_atoms": 60, "positions_from_the_learned_potential_A": [[-5.96, -0.0, 7.21], [-7.95, -2.03, 8.29], [-5.96, -4.07, 9.49], [-5.96, -2.04, 10.69], [-7.95, -4.07, 11.89], [-5.96, -2.03, 13.0], [-5.96, -0.0, 14.18], [-7.95, -2.03, 15.3], [-5.91, -4.09, 16.52], [-5.96, -2.07, 17.65], [-7.89, -4.38, 18.8], [-6.62, -1.98, 19.84], [-9.94, -4.07, 7.21], [-7.95, 2.03, 8.29], [-5.96, -0.0, 9.49], [-5.96, 2.03, 10.69], [-7.95, -0.0, 11.89], [-5.96, 2.03, 13.0], [-9.94, -4.07, 14.18], [-7.95, 2.05, 15.32], [-6.06, 0.01, 16.52], [-5.98, 2.04, 17.71], [-8.04, 0.37, 18.88], [-5.94, 2.08, 20.35], [-1.99, -0.0, 7.21], [-3.97, -2.03, 8.29], [-9.94, -0.0, 9.49], [-1.99, -2.04, 10.69], [-3.98, -4.07, 11.89], [-1.99, -2.03, 13.0], [-1.99, -0.0, 14.18], [-4.01, -2.03, 15.3], [-2.01, -4.03, 16.53], [-2.16, -2.0, 17.64], [-4.0, -4.08, 19.4], [-1.98, -1.6, 19.86], [-5.96, -4.07, 7.21], [-7.95, -6.1, 8.29], [-1.99, -0.0, 9.49], [-5.96, -6.1, 10.69], [-3.98, -0.0, 11.89], [-5.96, -6.1, 13.0], [-5.96, -4.07, 14.18], [-3.99, 2.02, 15.33], [-2.0, 0.0, 16.47], [-5.84, -6.13, 17.63], [-4.2, -0.02, 18.85], [-6.01, -6.51, 19.85], [-9.94, -0.0, 7.21], [-3.97, -6.1, 8.29], [-9.94, -4.07, 9.49], [-9.94, -2.04, 10.69], [-0.0, -0.0, 11.89], [-9.94, -2.03, 13.0], [-9.94, -0.0, 14.18], [-3.94, -6.09, 15.3], [-9.86, -4.06, 16.51], [-9.96, -1.99, 17.66], [-11.77, -4.02, 18.77], [-9.29, -2.06, 19.86], [-6.86, -5.24, 32.78], [-3.87, 0.88, 33.11], [-3.81, 1.07, 30.86], [-6.8, -5.02, 30.68], [-6.92, -5.19, 28.52], [-3.95, 0.89, 28.63], [-3.94, 1.21, 26.4], [-6.99, -4.81, 26.42], [-6.99, -5.19, 24.27], [-3.97, 0.86, 24.18], [-3.71, 1.28, 21.97], [-6.99, -4.89, 22.15], [-10.83, -3.21, 32.78], [-7.85, 2.91, 33.11], [-7.79, 3.1, 30.86], [-10.78, -2.99, 30.68], [-10.89, -3.16, 28.52], [-7.93, 2.92, 28.63], [-7.91, 3.23, 26.41], [-10.96, -2.77, 26.43], [-10.98, -3.19, 24.31], [-7.95, 2.9, 24.14], [-8.13, 2.8, 21.86], [-11.04, -3.11, 22.15], [-3.88, -4.22, 32.78], [-4.86, -6.24, 33.11], [-4.81, -6.05, 30.86], [-3.82, -4.0, 30.68], [-3.93, -4.17, 28.52], [-4.95, -6.23, 28.63], [-5.14, -6.13, 26.42], [-4.08, -4.15, 26.3], [-3.88, -4.0, 24.09], [-4.9, -5.97, 24.24], [-4.87, -6.13, 22.08], [-3.97, -4.1, 21.85], [-4.87, -1.17, 32.78], [-5.86, -3.19, 33.11], [-5.8, -3.0, 30.86], [-4.81, -0.95, 30.68], [-4.93, -1.12, 28.52], [-5.94, -3.18, 28.63], [-5.92, -2.86, 26.43], [-4.98, -0.76, 26.38], [-5.0, -1.13, 24.23], [-5.97, -3.2, 24.28], [-5.93, -3.05, 22.11], [-4.81, -0.94, 22.06], [-7.85, -2.19, 32.78], [-8.84, -4.21, 33.11], [-8.78, -4.02, 30.86], [-7.8, -1.97, 30.68], [-7.91, -2.14, 28.52], [-8.92, -4.19, 28.63], [-9.13, -4.14, 26.41], [-8.1, -2.17, 26.44], [-7.83, -1.93, 24.35], [-8.88, -3.96, 24.17], [-9.14, -3.86, 21.91], [-7.95, -2.03, 22.29], [-8.85, 0.86, 32.78], [-9.83, -1.16, 33.11], [-9.78, -0.97, 30.86], [-8.79, 1.08, 30.68], [-8.9, 0.91, 28.52], [-9.91, -1.14, 28.63], [-9.91, -0.82, 26.44], [-8.97, 1.29, 26.41], [-8.94, 0.87, 24.28], [-9.96, -1.18, 24.26], [-9.9, -0.9, 22.11], [-8.87, 0.89, 22.11], [-1.89, -0.16, 32.78], [-2.88, -2.17, 33.11], [-2.82, -1.98, 30.86], [-1.83, 0.06, 30.68], [-1.95, -0.11, 28.52], [-2.96, -2.16, 28.63], [-3.15, -2.09, 26.45], [-2.11, -0.11, 26.44], [-1.86, 0.11, 24.32], [-2.88, -1.93, 24.29], [-3.1, -2.06, 22.11], [-1.94, -0.04, 22.26], [-5.87, 1.88, 32.78], [-6.85, -0.14, 33.11], [-6.79, 0.05, 30.86], [-5.81, 2.1, 30.68], [-5.92, 1.93, 28.52], [-6.93, -0.13, 28.63], [-7.13, -0.08, 26.4], [-6.09, 1.89, 26.42], [-5.84, 2.12, 24.31], [-6.86, 0.11, 24.17], [-6.73, -0.24, 21.96], [-5.9, 2.07, 22.24]], "relaxed_positions_A": [[-5.96, -0.0, 7.21], [-7.95, -2.03, 8.29], [-5.96, -4.07, 9.49], [-5.96, -2.04, 10.69], [-7.95, -4.07, 11.89], [-5.96, -2.03, 13.0], [-5.96, 0.0, 14.18], [-7.95, -2.01, 15.29], [-5.89, -4.06, 16.5], [-5.89, -2.04, 17.68], [-7.93, -4.19, 18.66], [-6.52, -1.95, 19.89], [-9.94, -4.07, 7.21], [-7.95, 2.03, 8.29], [-5.96, -0.0, 9.49], [-5.96, 2.03, 10.69], [-7.95, -0.0, 11.89], [-5.96, 2.03, 13.0], [-9.94, -4.07, 14.18], [-7.94, 2.06, 15.32], [-6.0, 0.03, 16.51], [-5.97, 2.09, 17.7], [-7.97, 0.25, 18.74], [-5.9, 2.14, 20.42], [-1.99, -0.0, 7.21], [-3.97, -2.03, 8.29], [-9.94, -0.0, 9.49], [-1.99, -2.04, 10.69], [-3.98, -4.07, 11.89], [-1.99, -2.03, 13.0], [-1.99, 0.0, 14.18], [-3.99, -2.01, 15.31], [-2.05, -4.01, 16.5], [-2.09, -1.97, 17.64], [-3.97, -4.04, 19.49], [-1.91, -1.72, 19.88], [-5.96, -4.07, 7.21], [-7.95, -6.1, 8.29], [-1.99, -0.0, 9.49], [-5.96, -6.1, 10.69], [-3.98, -0.0, 11.89], [-5.96, -6.1, 13.0], [-5.96, -4.07, 14.18], [-3.99, 2.04, 15.32], [-2.0, 0.03, 16.46], [-5.89, -6.1, 17.64], [-4.06, 0.06, 18.78], [-6.04, -6.26, 19.9], [-9.94, -0.0, 7.21], [-3.97, -6.1, 8.29], [-9.94, -4.07, 9.49], [-9.94, -2.04, 10.69], [-0.0, -0.0, 11.89], [-9.94, -2.03, 13.0], [-9.94, 0.0, 14.18], [-3.96, -6.08, 15.3], [-9.9, -4.01, 16.49], [-10.0, -1.93, 17.7], [-11.87, -4.0, 18.7], [-9.36, -2.03, 19.9], [-6.86, -5.26, 32.82], [-3.87, 0.86, 33.14], [-3.81, 1.05, 30.89], [-6.8, -5.04, 30.71], [-6.91, -5.21, 28.55], [-3.95, 0.87, 28.67], [-3.71, 1.13, 26.47], [-6.88, -4.85, 26.43], [-6.98, -5.13, 24.27], [-3.93, 0.91, 24.27], [-3.57, 1.23, 22.08], [-7.04, -4.8, 22.19], [-10.83, -3.22, 32.82], [-7.84, 2.89, 33.14], [-7.79, 3.08, 30.89], [-10.78, -3.0, 30.71], [-10.89, -3.18, 28.55], [-7.93, 2.9, 28.67], [-7.7, 3.16, 26.47], [-10.84, -2.8, 26.46], [-10.96, -3.13, 24.34], [-7.89, 2.99, 24.22], [-8.09, 2.82, 21.98], [-10.97, -3.11, 22.19], [-3.88, -4.24, 32.82], [-4.86, -6.26, 33.14], [-4.81, -6.07, 30.89], [-3.82, -4.02, 30.71], [-3.93, -4.19, 28.55], [-4.94, -6.25, 28.67], [-5.03, -6.14, 26.43], [-3.94, -4.2, 26.38], [-3.78, -3.93, 24.18], [-4.86, -5.86, 24.29], [-4.85, -6.16, 22.17], [-3.97, -4.08, 21.93], [-4.87, -1.19, 32.82], [-5.86, -3.21, 33.14], [-5.8, -3.02, 30.89], [-4.81, -0.97, 30.71], [-4.93, -1.14, 28.55], [-5.94, -3.2, 28.67], [-5.76, -2.89, 26.52], [-4.79, -0.81, 26.41], [-4.98, -1.06, 24.24], [-5.88, -3.17, 24.35], [-5.9, -2.99, 22.18], [-4.7, -0.84, 22.07], [-7.85, -2.21, 32.82], [-8.84, -4.23, 33.14], [-8.78, -4.04, 30.89], [-7.79, -1.99, 30.71], [-7.91, -2.16, 28.55], [-8.92, -4.21, 28.67], [-9.03, -4.16, 26.43], [-7.96, -2.22, 26.49], [-7.71, -1.92, 24.41], [-8.87, -3.9, 24.21], [-9.03, -3.81, 21.96], [-7.95, -2.01, 22.33], [-8.85, 0.84, 32.82], [-9.83, -1.18, 33.14], [-9.77, -0.99, 30.89], [-8.79, 1.06, 30.71], [-8.9, 0.89, 28.55], [-9.91, -1.16, 28.67], [-9.76, -0.84, 26.49], [-8.76, 1.24, 26.42], [-8.98, 0.99, 24.28], [-9.86, -1.12, 24.31], [-9.86, -0.85, 22.17], [-8.79, 0.89, 22.1], [-1.89, -0.17, 32.82], [-2.87, -2.19, 33.14], [-2.82, -2.0, 30.89], [-1.83, 0.05, 30.71], [-1.95, -0.13, 28.55], [-2.96, -2.18, 28.67], [-2.99, -2.17, 26.47], [-1.88, -0.19, 26.5], [-1.79, 0.17, 24.41], [-2.86, -1.81, 24.34], [-3.02, -2.04, 22.18], [-1.87, -0.04, 22.32], [-5.86, 1.86, 32.82], [-6.85, -0.16, 33.14], [-6.79, 0.03, 30.89], [-5.81, 2.08, 30.71], [-5.92, 1.91, 28.55], [-6.93, -0.15, 28.67], [-6.97, -0.13, 26.42], [-5.87, 1.81, 26.47], [-5.78, 2.17, 24.38], [-6.9, 0.17, 24.23], [-6.7, -0.3, 22.08], [-5.86, 2.13, 22.29]], "largest_force_eV_per_A": 0.131}, "run_times": ["structure search with the learned potential PET-MAD and D3 (156 atoms): 346 s on 16 vCPUs (AMD EPYC).", "r²SCAN+rVV10 relaxation of a slab in our DFT code, 3 runs (60 to 156 atoms): 58 to 724 s each on 16 vCPUs (Intel Xeon).", "r²SCAN+rVV10 single point of a slab in our DFT code, 3 runs (60 to 156 atoms): 29 to 280 s each on 16 vCPUs (AMD EPYC, Intel Xeon)."]}